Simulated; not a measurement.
{"formula": "Zr2Cr4Si5", "space_group": "Ibam", "property": "surface energy and work function", "of": {"face": "(0 1 0)", "termination": "Si, with Cr at 0.35 Å beneath it as cut"}, "method": {"name": "r²SCAN on a slab", "program": "dft", "known_error": "In our r²SCAN tests on four faces of Fe and Ni, work functions were 0.25 to 1.0 eV too low, and Fe's mean surface energy matched measurement; other magnets' are untested."}, "notes": ["The slab was started in the crystal's magnetic order, and no other was tried at the face.", "The surface stress is rough: in our test on one face of a metal, it went from 0.8 to 1.9 N/m with the mesh and the thickness.", "The moments are sizes, for each element's outermost atoms, however deep those lie. Each is within a sphere whose radius is about 0.4 of its atom's shortest bond, so a change in that bond at the face changes the value by that alone.", "The cut breaks 20.9 Cr–Si (2.54 to 2.59 Å), 20.9 Zr–Cr (3.12 to 3.16 Å) and 10.5 Zr–Si (2.71 Å) bonds per nm², for the two new faces together.", "The slab is bare and stoichiometric. A learned potential (PET-OMat) chose its cut and starting positions, from which r²SCAN relaxed it. A reconstruction may have been missed, and no other thickness was tried.", "The remaining notes are on the crystal's structure and ground state.", "r²SCAN puts the magnetic metals Cr, Fe and Co too low in energy beside many of their compounds, so one that has been made can seem unstable, most of all where that element is among its competing phases.", "r²SCAN can give a metal moments that are too large, or that the real one lacks, and can choose the wrong order."], "caution": "The crystal's structure or ground state is in some doubt; see the notes after the results.", "values": {"surface_energy_J_per_m2": 1.87, "work_function_eV": 4.97, "tensile_surface_stress_averaged_over_directions_N_per_m": 1.1, "outer_atoms_move_out_from_slab_middle_A": {"Si": -0.01}, "moment_within_spheres_of_topmost_atoms_μB": {"Cr": 2.7}, "their_moment_within_spheres_in_the_crystal_μB": {"Cr": 1.86}}, "structure": {"cell": {"a": 7.671, "b": 16.182, "c": 4.983}, "sites": [["Zr", "8j", 0.1226, 0.1416, 0], ["Cr", "8g", 0, 0.3098, 0.25], ["Cr", "8j", 0.2456, 0.4391, 0], ["Si", "4a", 0, 0, 0.25], ["Si", "8j", 0.0744, 0.5633, 0], ["Si", "8j", 0.2062, 0.7882, 0]], "relaxed_in": "r²SCAN", "starting_structure": "a measured one from the Crystallography Open Database", "slab": {"atoms": 44, "thickness_A": 16.2, "surface_cell": {"a": 4.98, "b": 7.67, "gamma": 90.0}}}, "ground_state": {"method": "r²SCAN", "program": "dft", "energy_above_hull_meV_per_atom": 18, "magnetic_order": "antiferromagnetic"}, "notes_on_the_results": {"notes": ["The remaining notes are on the crystal's structure and ground state.", "In its magnetic order, a distortion shifts atoms by up to 0.03 Å, which is averaged out in the structure that is given."]}, "run_times": {"this_property": ["The learned potential PET-OMat, first guess at the structure, which DFT may not use (22 atoms): 8 s on 4 vCPUs (AMD EPYC).", "The learned potential PET-OMat, screening and relaxations of candidate slabs, 5 runs: from 53 s (at most 96 atoms, 1 face) to 5.9 min (at most 96 atoms, 12 faces) on 16 vCPUs, summing to 12 min.", "r²SCAN relaxation in a fixed cell, 4 runs (spin-polarised, cell with vacuum): from 2.4 min (44 atoms, 40 k-points, 6 steps) to 5.0 min (66 atoms, 16 k-points, 6 steps) on 16 vCPUs (AMD EPYC), summing to 14 min.", "r²SCAN single point, 7 runs (spin-polarised): from 3.0 min (44 atoms, 88 k-points, cell with vacuum) to 5.6 min (66 atoms, 36 k-points, cell with vacuum) on 16 vCPUs (AMD EPYC), summing to 29 min.", "Together these used 15 vCPU-hours.", "These runs were for 4 cuts of its faces together."]}}